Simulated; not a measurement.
{"formula": "Pd2TiSn", "space_group": "P4/mmm", "property": "relaxed structure and formation energy", "method": {"name": "r²SCAN", "program": "dft", "known_error": "On alloys and other crystals with few anions or none in our tests, it missed measured formation enthalpies by 0.05 eV per atom and volumes by 1.5% on average. Its competing phases and elements may have used any of our builds. Put on one zero, their energies agreed within 0.13 meV per atom in nine of ten, but about one magnetic run in fifty ended in another state."}, "notes": ["A learned potential took the relaxation's first steps, and DFT finished it. No distortion of lower symmetry was looked for, except any that an order of spins or orbitals brings, so the crystal may be unstable against one.", "The values with spin–orbit coupling rest on a further run, with no atom moved. All the others leave it out.", "The hull is built from a list of measured and predicted phases of these elements, in the same method. Most of those were relaxed by a learned potential and then loosely by DFT, which in a few left the potential's cell as it was.", "In our tests the cohesive energies of 22 transition metals missed by 0.4 eV per atom on average, and a compound carries its elements' errors in proportion.", "The states at the Fermi level are averaged over about 0.1 eV.", "r²SCAN puts grey tin, the reference for Sn, about 0.1 eV per atom too far below white tin, the metal (against the real difference in Mehl et al., arXiv:2010.07168). So a metal's formation energy can be about 0.1 eV too high for each Sn atom, as our fit to measured intermetallics also finds, with a wide scatter. That changes its energy above the hull only where elemental Sn is a competing phase."], "structure": {"cell": {"a": 3.369, "c": 5.991}, "sites": [["Pd", "2g", 0, 0, 0.2238], ["Ti", "1c", 0.5, 0.5, 0], ["Sn", "1d", 0.5, 0.5, 0.5]], "relaxed_in": "r²SCAN", "before_relaxation": {"source": "a calculated one from the Alexandria database", "space_group": "P4/mmm", "cell": {"a": 3.391, "c": 6.045}, "sites": [["Pd", "2g", 0, 0, 0.2234], ["Ti", "1c", 0.5, 0.5, 0], ["Sn", "1d", 0.5, 0.5, 0.5]]}}, "values": {"formation_energy_eV_per_atom": -0.528, "energy_above_hull_meV_per_atom": 104, "cohesive_energy_eV_per_atom": 4.56, "band_gap_eV": 0.0, "states_at_fermi_level_per_eV_per_atom": 0.31, "unenhanced_sommerfeld_coefficient_mJ_per_K2_per_mol_of_atoms": 0.74, "density_g_per_cm3": 9.27, "volume_Å3_per_atom": 17.0, "magnetic_order": "none", "formation_energy_with_spin_orbit_eV_per_atom": -0.523, "band_gap_with_spin_orbit_eV": 0.0, "states_at_fermi_level_with_spin_orbit_per_eV_per_atom": 0.32, "dimensions_of_bonding": 3, "is_polar": false, "nearest_neighbours_Å": {"Pd–Pd": 2.68, "Pd–Ti": 2.73, "Pd–Sn": 2.9}, "neighbours": {"Pd": "6 Pd (1 at 2.68, 1 at 3.31 and 4 at 3.37 Å), 4 Ti at 2.73 Å and 4 Sn at 2.90 Å", "Ti": "8 Pd at 2.73 Å, 2 Sn at 3.00 Å and 4 Ti at 3.37 Å", "Sn": "8 Pd at 2.90 Å, 2 Ti at 3.00 Å and 4 Sn at 3.37 Å"}, "lowest_mixture_of_other_formulas": [{"formula": "TiPd3Sn", "space_group": "Cmcm", "share_of_atoms": 0.625, "formation_energy_eV_per_atom": -0.63, "structure_is_from": "Alexandria"}, {"formula": "TiPdSn", "space_group": "F-43m", "share_of_atoms": 0.375, "formation_energy_eV_per_atom": -0.635, "structure_is_from": "the Materials Project"}], "energy_above_that_mixture_meV_per_atom": 104}, "notes_on_the_results": {"notes": ["The formation energy is relative to fcc Pd (ferromagnetic in r²SCAN, unlike the real metal; the moments lower that metal by about 10 meV per Pd atom), ω-Ti (lower in r²SCAN than its usual form) and grey Sn.", "Another structure of this formula, one from the Materials Project in space group Fm-3m, lies 79 meV per atom below the crystal. That structure has a formation energy of −0.607 eV per atom and 16.5 Å³ per atom, and is listed with 4 atoms in its primitive cell. On its own mesh of k-points, that structure's gap is zero in r²SCAN.", "No lower state came from starting with parallel or opposed spins."]}, "run_times": {"relaxation_and_ground_state": ["The learned potential PET-MAD, first guess at the structure, which DFT may not use (4 atoms): 14 s on 4 vCPUs (Intel Xeon).", "r²SCAN single point, 10 runs: from 6 s (4 atoms, 128 k-points, spin-polarised) to 23 s (8 atoms, 256 k-points, spin-polarised, light settings) on 4 vCPUs (Intel Xeon), summing to 1.8 min.", "r²SCAN relaxation (4 atoms, 576 k-points, 6 steps): 15 s on 4 vCPUs (Intel Xeon).", "r²SCAN relaxation (4 atoms, 3,072 k-points, 6 steps): 13 s on 16 vCPUs (Intel Xeon).", "r²SCAN single point with band energies (4 atoms, 640 k-points, bands at 288 k-points): 11 s on 4 vCPUs (Intel Xeon).", "r²SCAN single point with density of states (4 atoms, 2,000 k-points): 17 s on 4 vCPUs (Intel Xeon).", "r²SCAN+SOC single point with density of states (4 atoms, 2,000 k-points): 21 s on 16 vCPUs (Intel Xeon).", "Together these used 20 vCPU-minutes."]}}